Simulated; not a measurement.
{"defect": "a vacancy of O", "place": "0.7 Å into the amorphous Y₂O₃ from interface 1, amorphous Y₂O₃ under amorphous SiO₂", "stack": "amorphous Y₂O₃ on amorphous SiO₂", "series": ["the O vacancy in a stack of amorphous Y₂O₃ on amorphous SiO₂, by its depth at interface 1, amorphous Y₂O₃ under amorphous SiO₂"], "model": "The clean cell has 205 atoms and is 11.0 × 11.0 Å in the plane. It repeats 12 Å of amorphous Y₂O₃ and 13 Å of amorphous SiO₂, with no vacuum. The periodic stack has 12 Å of amorphous Y₂O₃ and 13 Å of amorphous SiO₂, with two abrupt interfaces and no hydrogen. Both glasses were melted and quenched together, with walls to keep their cations from mixing, on the learned potential NEP89, and then annealed on the learned potential PET-MAD, while a restraint kept the layers from polarising along the normal. This one was chosen from 8 that r²SCAN relaxed, by their energies, gaps, built-in fields and odd coordinations. r²SCAN aged it by keeping whichever of 770 local disturbances lowered it, and relaxed its atoms and its period at a fixed area. The disorder of so small a cell leaves a built-in field of about 0.5 V/nm in the amorphous Y₂O₃, in r²SCAN. It is one model of many possible local structures.", "method": "Plane-wave PAW DFT in our DFT code, with waves that fade out about a cutoff of 510 eV and end at 561, the one k-point (¼, ¼, ¼) and 0.01 eV of Gaussian smearing. The meta-GGA r²SCAN and the screened hybrid HSE06 each relaxed all the atoms, at a fixed lattice. The learned potential PET-MAD, which knows no charge, relaxed 46 starts near this site and proposed 12 forms. Rough neutral single points, and then the relaxed states' orbitals, suggested which charges could be stable with the Fermi level between about -1.4 and 6.0 eV on HSE06's scale below. No charge past ±4 was tried, nor past ±2 in a cell that differs from the clean one only by an O atom or an added H. r²SCAN relaxed the likeliest forms, and some that were built by rule, with the charge +2, +1, 0, −1 or −2. In each charge that it held, it also relaxed any new form among the lowest two that another learned potential found from those forms and 32 or more distortions. That search had two rounds, whose starts and forms are counted together, repeats included. The second had more and other distortions, and handed up to twice as many forms to r²SCAN. HSE06 relaxed the lowest of them and further starts, with the charge +2, +1, 0 or −1. Each charge's lowest state was then solved again, in every functional, with a free spin and a search for lower electronic states. A charge counts only if it stays at the defect. Its periodic images are removed by this study's own solution of Komsa and Pasquarello's model, with a Gaussian charge and a fitted dipole between layers of calculated permittivity, lined up at the far atoms. As a check, HSE06 relaxed each state again in a cell of twice the area, without that search. A layer's band edges are calculated apart, in the same functional on a k-mesh, and lined up by the potential at its inner atoms. They are the bulk material's, and lack a thin layer's confinement, though a monolayer's are those of the lone sheet. A crystal's have r²SCAN's shift from spin–orbit coupling, which nothing else has, and a glass's lie in the tails of its bands. No energy has vibrations or temperature.", "known_errors": "Against 10 measured levels of dangling bonds at Si and SiC under SiO₂, HSE06 was 0.58 eV off on average (28% of the gap). That failed our check, as it did no better between like cases than predicting no change. On Si its +1/0 levels were on average 0.31 eV too low (28%), and its 0/−1 levels 0.13 eV too high (12%). On SiC those of a C adatom over a second-layer C, which may not be the measured centre, were 2.01 eV too high (62%). Against 46 measured levels of main-group defects in bulk crystals, placed in the middle of such stacks' channels, HSE06 gave a value for 43, and was 0.13 eV off on average (7% of the gap). That missed our marks, but beat predicting no change between like cases. Against 24 measured levels of transition metals placed likewise, HSE06 was 0.18 eV off on average (13% of the gap). That passed our check. Against 9 measured levels in insulators, which are less surely assigned, HSE06 gave a value for 7, and was 0.54 eV off on average (8% of the insulator's calculated gap), mostly too low. That missed our marks, but beat predicting no change between like cases. Against 36 measured valence offsets at insulators, HSE06 was 0.73 eV off on average (36% of their size), mostly too low. That missed our marks, but beat predicting no change between like cases. HSE06's isotropic hyperfine couplings were a median of 22% from 9 measured ones. That missed our marks, but beat predicting no change between like cases. A 4×4 k-mesh moved r²SCAN's formation energies of seven defects by up to 0.03 eV (about 1%) in a stack on Si that is 12 Å wide, and a Si vacancy's by 0.18 eV (about 5%) in one of 11 Å. The search for forms had one round unless the method says two, and it can miss a lower one, above all in a glass. After one round, a harder search put some charge over 0.1 eV lower in r²SCAN in 18 of 70 random defects, by 0.55 eV on average (19% of those formation energies) and up to 1.3. After two, a third round did so in 8 of 50 others, by 0.47 eV on average (23% of those formation energies) and up to 1.0. A state with fewer than two unpaired electrons had our DFT code's light search for lower electronic states, and its standard one lowered none of 180 such states. In 139 defects, VASP's r²SCAN levels on the same structures differed by 0.02 eV on average (0.8% of the first layer's HSE06 gap).", "notes": ["In r²SCAN charge +2 lies 1.92 eV lower, by its relaxation alone, once the defect has moved to a site nearby, which isn't counted here.", "In r²SCAN charge +1 lies 0.43 eV lower, by its relaxation alone, once the defect has moved to a site nearby, which isn't counted here.", "No vacancy was annealed. An ionic glass can close up around an ionised one, so charge +2 may reach lower forms, which would raise its levels. In two bulk cells of amorphous IGZO, anneals gained 0.5 to 0.9 eV, though much of that may have been the glass's own ageing."], "conventions": "Edges, levels and orbitals count from each functional's own valence edge of amorphous Y₂O₃, where that layer comes nearest to the defect. A formation energy has the Fermi level there, and exchanges atoms with O₂ molecules. Atoms keep their numbers in the clean stack. The near atoms' places count from the defect's centre, with z across the layers. Each is at its periodic image nearest that, so a bond may cross the cell's edge. An IAO charge is an atom's charge in our DFT code's intrinsic atomic orbitals. A distortion includes any shift of whole layers against each other, which so small a cell can exaggerate.", "the_site_in_the_clean_stack_in_HSE06": {"atoms": [{"atom": "O57", "bonds_angstrom": ["Si 1.630", "Y 2.314", "Y 2.336", "Y 2.956"], "bond_angles_degrees": [78.8, 86.9, 91.5, 99.3, 160.9, 165.9], "iao_charge": -0.9}], "distances_between_its_neighbours_angstrom": [3.06, 3.08, 3.33, 3.65, 3.89, 5.25]}, "band_edges_eV": {"HSE06": {"amorphous Y₂O₃": {"valence": 0.0, "conduction": 5.15}, "amorphous SiO₂": {"valence": -1.44, "conduction": 6.03}}, "HISS": {"amorphous Y₂O₃": {"valence": 0.0, "conduction": 5.89}, "amorphous SiO₂": {"valence": -1.68, "conduction": 6.87}}, "TASK": {"amorphous Y₂O₃": {"valence": 0.0, "conduction": 5.53}, "amorphous SiO₂": {"valence": -1.52, "conduction": 6.98}}, "r²SCAN": {"amorphous Y₂O₃": {"valence": 0.0, "conduction": 4.19}, "amorphous SiO₂": {"valence": -1.29, "conduction": 5.08}}}, "lowest held charges as the Fermi level rises through the gap of amorphous Y₂O₃": {"HSE06": ["+2", "+1", "0"], "HISS": ["+2", "+1", "0"], "TASK": ["+2", "0"], "r²SCAN": ["+2", "+1", "0"]}, "charge_transition_levels": [{"charges": "+2/+1", "eV": {"HSE06": 1.98, "HISS": 2.35, "TASK": 2.14, "r²SCAN": 1.26}, "against amorphous Y₂O₃": {"in the gap": ["HSE06", "HISS", "TASK", "r²SCAN"]}, "in_HSE06": {"both_charges_can_be_the_lowest": true, "mass_weighted_distortion_angstrom_root_u": 14.7, "note": "The two charges differ in their bonds, so the distortion and any relaxation energy include that rebonding, which may have a barrier.", "from the edges of amorphous Y₂O₃, eV": {"over_valence": 1.98, "under_conduction": 3.18}, "from the edges of amorphous SiO₂, eV": {"over_valence": 3.42, "under_conduction": 4.05}, "at the fixed atoms of charge +2": {"vertical_level_eV": 4.72, "relaxation_energy_eV": 2.74}, "at the fixed atoms of charge +1": {"vertical_level_eV": 0.04, "relaxation_energy_eV": 1.93}, "eV in a cell of twice the area": 1.93}}, {"charges": "+1/0", "eV": {"HSE06": 2.36, "HISS": 2.9, "TASK": 1.87, "r²SCAN": 1.75}, "against amorphous Y₂O₃": {"in the gap": ["HSE06", "HISS", "TASK", "r²SCAN"]}, "in_HSE06": {"both_charges_can_be_the_lowest": true, "mass_weighted_distortion_angstrom_root_u": 4.0, "from the edges of amorphous Y₂O₃, eV": {"over_valence": 2.36, "under_conduction": 2.79}, "from the edges of amorphous SiO₂, eV": {"over_valence": 3.8, "under_conduction": 3.67}, "at the fixed atoms of charge +1": {"vertical_level_eV": 3.94, "relaxation_energy_eV": 1.58}, "at the fixed atoms of charge 0": {"vertical_level_eV": 0.87, "relaxation_energy_eV": 1.49}, "eV in a cell of twice the area": 2.41}}], "U = E(q+1) + E(q−1) − 2E(q), in eV, by q": {"+1": {"HSE06": 0.38, "HISS": 0.55, "TASK": -0.28, "r²SCAN": 0.49}}, "charge_states": [{"charge": "+2", "formation_energy_eV": {"HSE06": 1.62, "HISS": 1.15, "r²SCAN": 3.2}, "in_HSE06": {"net_spin_moment_mu_B": 0, "atoms": [{"atom": "Si103", "bonds_angstrom": {"O189": 1.564, "O187": 1.603, "O170": 1.63, "O172": 1.954}, "bond_angles_degrees": [98.1, 106.7, 110.1, 111.9, 112.8, 116.2], "iao_charge": 1.76, "iao_charge_in_the_clean_stack": 1.71}, {"atom": "Y36", "bonds_angstrom": {"O200": 2.087, "O79": 2.188, "O81": 2.277, "O95": 2.328, "O149": 2.442}, "iao_charge": 1.23, "iao_charge_in_the_clean_stack": 1.24}, {"atom": "Y16", "bonds_angstrom": {"O68": 2.08, "O81": 2.103, "O56": 2.225, "O45": 2.229, "O170": 2.77}, "iao_charge": 1.26, "iao_charge_in_the_clean_stack": 1.23}, {"atom": "Y5", "bonds_angstrom": {"O95": 2.181, "O155": 2.212, "O178": 2.238, "O99": 2.297, "O180": 2.307}, "iao_charge": 1.35, "iao_charge_in_the_clean_stack": 1.34}, {"atom": "Y3", "bonds_angstrom": {"O145": 2.118, "O79": 2.192, "O44": 2.245, "O42": 2.359, "O53": 2.371}, "iao_charge": 1.28, "iao_charge_in_the_clean_stack": 1.29}, {"atom": "O140", "bonds_angstrom": {"Si101": 1.636, "Si119": 1.643}, "bond_angles_degrees": [150.1], "iao_charge": -0.93, "iao_charge_in_the_clean_stack": -0.9}, {"atom": "O189", "bonds_angstrom": {"Si103": 1.564, "Y38": 2.38}, "bond_angles_degrees": [148.4], "iao_charge": -0.93, "iao_charge_in_the_clean_stack": -0.92}], "distances_across_the_defect_angstrom": {"Y36–Y16": 3.56, "Y36–Y5": 3.88, "Si103–Y5": 3.93, "Si103–Y16": 4.0, "Y16–Y5": 5.43, "Si103–Y36": 5.44}, "new_bonds_angstrom": {"Si103–O172": 1.95}, "broken_bonds_angstrom": {"Y3–O140": 3.19, "Y5–O189": 3.14}, "largest_move_of_a_host_atom_angstrom": {"within 5 Å": 1.47, "beyond": 0.91}, "localised_orbitals": [{"eV": 4.43, "spin": "both", "filling": 0.0, "share_on_the_near_atoms": 0.79, "largest_shares": {"Y36": 0.14, "Y5": 0.11, "Y16": 0.1, "O189": 0.08}}, {"eV": 5.21, "spin": "both", "filling": 0.0, "share_on_the_near_atoms": 0.42, "largest_shares": {"Si103": 0.13, "O172": 0.11, "Si122": 0.07, "O189": 0.06}}], "included_correction_for_periodic_images_eV": 0.31, "near_atoms_angstrom": {"O140": [-1.62, 1.28, 1.2], "Y36": [-0.24, -0.17, -2.42], "Y16": [1.69, 1.78, -0.15], "O81": [0.74, 1.84, -2.02], "O149": [1.94, -1.09, -1.83], "O170": [1.52, 0.7, 2.4], "O189": [1.3, -1.9, 1.89], "Si119": [-2.02, 0.05, 2.2], "Y5": [-1.25, -2.77, 0.28], "O180": [-2.55, -1.14, 1.27], "Si103": [0.91, -0.74, 2.86], "O187": [-0.68, -0.56, 2.96], "O95": [-1.15, -2.23, -1.84], "O79": [-2.01, 1.11, -2.23], "O45": [0.12, 3.15, 0.63], "Si101": [-1.43, 2.89, 0.92], "Y38": [2.55, -2.63, 0.0], "O56": [3.61, 0.65, -0.13], "O178": [0.65, -3.74, -0.38], "O42": [-2.37, 3.28, -0.36], "Y3": [-3.82, 1.56, -1.09], "O200": [0.38, -0.34, -4.41], "O68": [2.78, 3.49, -0.61], "O155": [-3.31, -3.2, -0.4], "O44": [-4.54, -0.53, -1.46], "O172": [1.69, -0.81, 4.65], "O99": [-1.38, -5.02, 0.73], "O145": [-4.41, 2.47, -2.91], "O53": [5.48, 2.51, 0.27]}}, "change of HSE06's formation energy in a cell of twice the area, eV": 0.0}, {"charge": "+1", "formation_energy_eV": {"HSE06": 3.6, "HISS": 3.5, "r²SCAN": 4.46}, "in_HSE06": {"net_spin_moment_mu_B": 1, "atoms": [{"atom": "Si103", "bonds_angstrom": {"O189": 1.584, "O187": 1.596, "O170": 1.614}, "bond_angles_degrees": [110.2, 117.1, 117.9], "iao_charge": 1.4, "iao_charge_in_the_clean_stack": 1.71}, {"atom": "Y36", "bonds_angstrom": {"O200": 2.104, "O79": 2.202, "O81": 2.278, "O95": 2.319, "O149": 2.427}, "iao_charge": 1.21, "iao_charge_in_the_clean_stack": 1.24}, {"atom": "Y16", "bonds_angstrom": {"O68": 2.09, "O81": 2.103, "O56": 2.223, "O45": 2.244, "O170": 2.612}, "iao_charge": 1.14, "iao_charge_in_the_clean_stack": 1.23}, {"atom": "Y5", "bonds_angstrom": {"O95": 2.176, "O178": 2.262, "O155": 2.273, "O99": 2.305, "O189": 2.379, "O180": 2.406}, "iao_charge": 1.31, "iao_charge_in_the_clean_stack": 1.34}], "distances_across_the_defect_angstrom": {"Si103–Y16": 3.06, "Si103–Y5": 3.3, "Y36–Y16": 3.49, "Y36–Y5": 3.81, "Si103–Y36": 4.09, "Y16–Y5": 5.42}, "largest_move_of_a_host_atom_angstrom": {"within 5 Å": 0.33, "beyond": 0.21}, "hirshfeld_spins": {"Si103": 0.43, "Y16": 0.13, "O189": 0.11}, "hyperfine_couplings_MHz": [{"atom": "Si103", "isotope": "Si-29", "isotropic": -459.4, "principal_values": [-537.7, -420.9, -419.7]}, {"atom": "O170", "isotope": "O-17", "isotropic": -71.5, "principal_values": [-88.3, -63.6, -62.6]}, {"atom": "O189", "isotope": "O-17", "isotropic": -48.7, "principal_values": [-88.2, -29.6, -28.3]}, {"atom": "O187", "isotope": "O-17", "isotropic": -21.0, "principal_values": [-43.0, -10.4, -9.7]}], "localised_orbitals": [{"eV": 0.7, "spin": "up", "filling": 1.0, "share_on_the_near_atoms": 0.92, "largest_shares": {"Si103": 0.43, "O189": 0.14, "Y16": 0.08, "O187": 0.07}}, {"eV": 3.44, "spin": "down", "filling": 0.0, "share_on_the_near_atoms": 0.93, "largest_shares": {"Si103": 0.38, "O189": 0.12, "Y16": 0.1, "Y36": 0.07}}, {"eV": 5.51, "spin": "up", "filling": 0.0, "share_on_the_near_atoms": 0.39, "largest_shares": {"Y36": 0.1, "Y5": 0.05, "Y28": 0.05, "Y16": 0.05}}, {"eV": 5.81, "spin": "up", "filling": 0.0, "share_on_the_near_atoms": 0.36, "largest_shares": {"Y16": 0.08, "Y5": 0.06, "Y36": 0.05, "Y22": 0.04}}], "included_correction_for_periodic_images_eV": 0.08, "near_atoms_angstrom": {"Si103": [0.33, -0.22, 1.65], "O189": [0.62, -1.73, 1.25], "Y36": [-0.25, -0.16, -2.4], "Y16": [1.6, 1.84, -0.22], "O170": [1.57, 0.69, 2.13], "O187": [-0.94, 0.04, 2.58], "O81": [0.72, 1.88, -2.13], "O149": [1.92, -1.13, -1.92], "O140": [-2.39, 1.47, 0.94], "Y5": [-1.27, -2.73, 0.22], "O45": [-0.14, 3.01, 0.59], "O95": [-1.2, -2.22, -1.9], "Si119": [-2.46, 0.21, 2.0], "O180": [-2.78, -1.12, 1.18], "O79": [-2.04, 1.11, -2.25], "Si101": [-1.72, 2.97, 0.79], "Y38": [2.43, -2.6, -0.09], "O56": [3.53, 0.74, -0.25], "O178": [0.59, -3.8, -0.5], "O200": [0.36, -0.35, -4.4], "O68": [2.69, 3.58, -0.62], "O155": [-3.41, -3.16, -0.45], "O99": [-1.4, -4.98, 0.7]}}, "change of HSE06's formation energy in a cell of twice the area, eV": -0.05}, {"charge": "0", "formation_energy_eV": {"HSE06": 5.96, "HISS": 6.39, "r²SCAN": 6.21}, "in_HSE06": {"net_spin_moment_mu_B": 0, "atoms": [{"atom": "Si103", "bonds_angstrom": {"O189": 1.624, "O187": 1.652, "O170": 1.692}, "bond_angles_degrees": [99.2, 108.3, 111.7], "iao_charge": 1.04, "iao_charge_in_the_clean_stack": 1.71}, {"atom": "Y36", "bonds_angstrom": {"O200": 2.163, "O79": 2.219, "O81": 2.269, "O95": 2.341, "O149": 2.416}, "iao_charge": 1.17, "iao_charge_in_the_clean_stack": 1.24}, {"atom": "Y16", "bonds_angstrom": {"O81": 2.128, "O68": 2.129, "O56": 2.233, "O45": 2.253, "O170": 2.455}, "iao_charge": 1.1, "iao_charge_in_the_clean_stack": 1.23}, {"atom": "Y5", "bonds_angstrom": {"O95": 2.205, "O178": 2.261, "O155": 2.307, "O99": 2.315, "O189": 2.36, "O180": 2.438}, "iao_charge": 1.29, "iao_charge_in_the_clean_stack": 1.34}], "distances_across_the_defect_angstrom": {"Si103–Y16": 2.88, "Si103–Y5": 3.08, "Y36–Y16": 3.39, "Si103–Y36": 3.6, "Y36–Y5": 3.71, "Y16–Y5": 5.37}, "largest_move_of_a_host_atom_angstrom": {"within 5 Å": 0.32, "beyond": 0.05}, "localised_orbitals": [{"eV": 1.58, "spin": "both", "filling": 1.0, "share_on_the_near_atoms": 0.93, "largest_shares": {"Si103": 0.44, "O189": 0.14, "Y16": 0.07, "Y36": 0.07}}, {"eV": 5.9, "spin": "both", "filling": 0.0, "share_on_the_near_atoms": 0.55, "largest_shares": {"Y5": 0.12, "Si103": 0.1, "Y36": 0.09, "Y16": 0.07}}], "included_correction_for_periodic_images_eV": 0.0, "near_atoms_angstrom": {"Si103": [0.25, -0.22, 1.25], "O189": [0.63, -1.8, 1.24], "Y36": [-0.25, -0.12, -2.31], "Y16": [1.53, 1.88, -0.24], "O170": [1.48, 0.72, 1.92], "O187": [-0.92, 0.02, 2.39], "Y5": [-1.29, -2.67, 0.17], "O149": [1.91, -1.16, -1.99], "O81": [0.68, 1.94, -2.19], "O140": [-2.46, 1.54, 0.89], "Si119": [-2.45, 0.23, 1.92], "O45": [-0.19, 3.12, 0.53], "O95": [-1.26, -2.21, -1.98], "O180": [-2.88, -1.07, 1.1], "O79": [-2.09, 1.11, -2.33], "Y38": [2.37, -2.57, -0.11], "Si101": [-1.77, 3.02, 0.73], "O56": [3.49, 0.82, -0.37], "O178": [0.54, -3.77, -0.59], "O200": [0.3, -0.34, -4.4], "O68": [2.64, 3.65, -0.68], "O155": [-3.45, -3.13, -0.48], "O99": [-1.44, -4.92, 0.67]}}, "change of HSE06's formation energy in a cell of twice the area, eV": 0.0}], "to_add_to_HSE06's_formation_energies_eV": {"with O from amorphous Y₂O₃ that is in equilibrium with the element Y": -5.96}, "charges_tried_and_not_held": {"HSE06": {"−1": "an electron lay in the stack's own empty states, wholly or in part"}, "r²SCAN": {"−1": "an electron lay in the stack's own empty states, wholly or in part", "−2": "an electron lay in the stack's own empty states, wholly or in part"}}, "agreement_of_the_functionals": {"formation_energies_of_one_sign": "3 of 3"}, "run_times": ["r²SCAN relaxation in our DFT code (205 atoms): 38 s on 16 vCPUs (AMD EPYC).", "search of the defect's forms with the learned potential PET-MAD, 2 runs (204 atoms): 154 to 264 s each on 16 vCPUs (AMD EPYC, Intel Xeon).", "r²SCAN single point with a search for lower states in our DFT code (205 atoms): 169 s on 16 vCPUs (AMD EPYC).", "r²SCAN rough single points on the proposed forms in our DFT code, 4 runs (204 atoms): 53 to 112 s each on 16 vCPUs (AMD EPYC 9755).", "r²SCAN relaxation in our DFT code, 20 runs (204 to 205 atoms): 10 to 22 s each on one H100.", "relaxations with a learned potential, and not DFT, 6 runs (204 atoms): 8 to 16 s each on one shared H100.", "r²SCAN single point with a search for lower states in our DFT code, 3 runs (204 atoms): 12 to 15 s each on one H100.", "HSE06 relaxation in our DFT code (205 atoms): 310 s on 16 vCPUs (AMD EPYC).", "HSE06 single point with a search for lower states in our DFT code (205 atoms): 32 s on one H200.", "HSE06 relaxation in our DFT code, 8 runs (204 to 410 atoms): 14 to 61 s each on one H100.", "HSE06 single point with a search for lower states in our DFT code, 7 runs (204 atoms): 29 to 115 s each on one H100.", "HISS single point with a search for lower states in our DFT code, 3 runs (204 atoms): 48 to 56 s each on one H100.", "HISS single point with a search for lower states in our DFT code (205 atoms): 56 s on one H200.", "TASK single point with a search for lower states in our DFT code, 3 runs (204 atoms): 13 to 17 s each on one H100.", "TASK single point with a search for lower states in our DFT code (205 atoms): 130 s on 16 vCPUs (AMD EPYC)."]}